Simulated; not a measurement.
{"formula": "LaTaAsO", "space_group": "P4/nmm", "property": "plasma frequency and Fermi velocity", "method": {"name": "r²SCAN", "program": "The DFT code and BoltzTraP2 26.3.1", "known_error": "In our tests on 28 metals, its plasma frequencies missed the measured ones by 13% in the median and were mostly too high, most of all in the magnets Fe and FeSn, at 1.7 and 2.6 times the measured."}, "notes": ["BoltzTraP2 interpolated the bands from 845 irreducible k-points. The sums over the Fermi surface are at 300 K, without spin–orbit coupling. The plasma frequency is Drude's, unscreened. All electrons are taken to have one mean free path λ, which isn't calculated. Correlations that make electrons heavier are left out.", "These are the figures of the magnetic order that is given, and can change much with that order."], "caution": "The crystal's structure or ground state is in some doubt; see the notes after the results.", "structure": {"origin_choice": 2, "cell": {"a": 4.038, "c": 9.558}, "sites": [["La", "2c", 0.25, 0.25, 0.3702], ["Ta", "2a", 0.75, 0.25, 0], ["As", "2c", 0.25, 0.25, 0.8164], ["O", "2b", 0.75, 0.25, 0.5]], "relaxed_in": "r²SCAN", "starting_structure": "a calculated one from the Open Quantum Materials Database"}, "values": {"plasma_frequency_eV": 3.09, "rms_fermi_velocity_1e5_m_per_s": 3.92, "resistivity_times_mean_free_path_1e-16_ohm_m2": 28.3, "lowest_plasma_frequency_eV": 0.72, "highest_plasma_frequency_eV": 3.75, "resistivity_times_mean_free_path_along_best_axis_1e-16_ohm_m2": 20.1, "resistivity_times_mean_free_path_along_worst_axis_1e-16_ohm_m2": 149, "spin_polarisation_of_current_percent": -1}, "ground_state": {"method": "r²SCAN", "program": "dft", "energy_above_hull_meV_per_atom": 52, "magnetic_order": "ferromagnetic", "kind_of_order_is_decided_in_this_method": false}, "notes_on_the_results": {"notes": ["The plasma frequency is 3.75 eV in the ab plane and 0.72 along c, with a root mean square of 3.09.", "The resistivity times λ is 20.1 × 10⁻¹⁶ Ω m² in the ab plane and 149 along c, with a harmonic mean of 28.3.", "The mean plasma frequency is 2.18 eV for the majority spin and 2.19 eV for the minority spin, which add in squares. In these sums the two spins have 0.26 and 0.21 states per eV and atom, with root-mean-square velocities of 3.70 and 4.17 × 10⁵ m/s. With one relaxation time, the current's spin polarisation is 1%, in favour of the minority spin.", "The remaining notes are on the crystal's structure and ground state.", "The magnetic order is undecided, since the lowest states are too close to rank with confidence. DFT often gives a metal weak moments that the real one lacks, so this one's may not be real."]}, "run_times": {"this_property": ["r²SCAN single point with band energies, 7 runs (8 atoms, 576 k-points, spin-polarised): from 14 s (bands at 60 k-points) to 76 s (bands at 845 k-points) on 16 vCPUs (AMD EPYC), summing to 3.9 min.", "BoltzTraP2, band interpolation and Boltzmann transport, 4 runs (8 atoms, 8 bands): from 5 s (60 irreducible k-points) to 12 s (845 irreducible k-points) on 4 vCPUs (Intel Xeon), summing to 28 s.", "Together these used 65 vCPU-minutes."]}}